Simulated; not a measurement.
{"material": "amorphous SiO₂/largely crystalline HfO₂ with an oxide layer of 50% Li and 50% Sn, at 3.6×10¹⁴ cations/cm²", "family": "thinner and thicker dipole layers between amorphous silica and largely crystalline hafnia", "design": {"dopant": "Sn", "codopant": "Li", "share": 50, "cations": 4}, "added_cations_1e14_per_cm2": {"Li": 1.81, "Sn": 1.81}, "method": "Learned potentials made this structure. NEP89 quenched the two films, and PET-MAD relaxed them, and then, with every mass set to 25 u, melted the middle of the stack at 5000 K, held it at 3200 K for 4.5 ps, cooled it to 1400 K in 9 ps and then to 100 K, and relaxed it. r²SCAN at 500 eV (PAW, Γ point, dipole correction) then relaxed it for up to 12 steps, towards 0.12 eV/Å. Atoms tagged 0 stayed where the potentials put them, and those tagged 2 moved as one body. The undoped stacks' and crystalline oxides' values were calculated beforehand in the DFT code, with the same PAW files. A threshold shift is the vacuum step of a blank, which is the same stack with a layer of HfO₂, less this stack's. The blank's layer has as many cations as this one. What HSE06 adds to the blank is taken from a blank with eight. No cell was tested for whether bonds still join the silica to the hafnia.", "check_against_measurements": "At this dose the method failed its check. With La, Al and Y, mean shifts from the blank were 0.165 V off, where predicting no shift gives 0.166, though the three came out in the measured order. From the stack with no layer, which wasn't the check's zero, they were 0.05 V off. The measured values were interpolated or scaled from other doses, and the other elements and quantities are unchecked at this one. No measured shift was compared for Li. No measured shift was compared for Sn.", "limits": "There is no silicon channel, gate metal or fixed charge, and the layer was put at the interface by hand. The potentials have no explicit long-range electrostatics. PET-MAD's energies favour large dipoles more than r²SCAN's do, so it probably exaggerates differences between layers. The slab's free faces can set its gap. The melt's height is fixed by an assumed volume for each oxide, which the added thickness mostly repeats.", "note": "This is one small glass. Its step scatters from glass to glass by 0.6 to 1.2 V, depending on the layer, so only the mean of many is a prediction. A state's shares are as the DFT code divides it among the atoms, and another division would give other shares.", "zero_of_the_shifts": "The blank only adds HfO₂ to HfO₂, which should shift nothing, yet its vacuum step lies 0.21 ± 0.05 V from that of the stack with no layer, for an unknown cause. So the zero of these shifts is unsure by about that much, and those from the blank were mostly more negative than the measured ones.", "threshold_shift_of_all_cells_V": {"mean": -0.306, "standard_error": 0.077, "cells": 124, "mean_from_the_stack_with_no_layer": -0.094}, "left_out_of_the_mean_because": "the gap was under 0.2 eV", "r2SCAN": {"vacuum_step_hafnia_less_silica_eV": -1.946, "slab_gap_eV": 0.024, "highest_filled_state_shares": {"O": 0.82, "Si": 0.03, "Hf": 0.01, "Li": 0.0, "Sn": 0.14}, "lowest_empty_state_shares": {"O": 0.69, "Si": 0.02, "Hf": 0.02, "Li": 0.0, "Sn": 0.27}, "threshold_shift_V": 0.863, "largest_force_left_eV_per_angstrom": 1.558, "dopants": {"Li": {"effective_coordination_number": 3.76, "oxygen_bond_angstrom": 2.047, "share_of_its_oxygens_on_Si": 0.5, "share_of_its_oxygens_on_Hf": 0.62}, "Sn": {"effective_coordination_number": 4.15, "oxygen_bond_angstrom": 2.093, "share_of_its_oxygens_on_Si": 0.62, "share_of_its_oxygens_on_Hf": 0.5}}, "Si_O_Si_bridges": 42, "oxygens_on_one_Si": 12, "O_O_bonds": 0}, "structure_from_the_learned_potentials": {"cell_angstrom": [10.5, 10.5, 28.0], "elements": "O O Si Si Si Si O Si O O O Si O O O O O O O O Si Si Si Si O O O O O O O Si O O O O O O Si O Si O O O Si Si Si Si O O Si Si Si O O O Si O O O O O O Si Si Si O O O O O O Hf O O O Hf O Hf O O Hf Hf O Hf O O O O Hf O Hf Hf O O O O O O O O O O O O O O O O Hf O O Hf Hf O Hf O O O O Hf Hf Hf O Hf Hf Hf Hf O O O O O O Hf O O O O Hf Hf O O Hf O O O Li O Li Sn Sn O", "tags": "010000111110011101010010010000100010011011011011111011111011000100110000112111222221222122211122112221212111111212222112121212211211222112112121111111111", "positions_angstrom": [[1.488, 1.186, 7.203], [3.456, 1.468, 9.984], [5.208, 3.607, 6.547], [2.001, 6.512, 8.768], [0.108, 1.765, 7.898], [2.524, 10.424, 6.977], [2.317, 2.785, 18.734], [7.479, 1.445, 11.695], [2.582, 3.199, 8.248], [1.958, 8.154, 12.735], [6.16, 2.265, 12.079], [10.142, 4.735, 8.198], [2.964, 9.984, 8.496], [8.678, 8.57, 11.404], [4.322, 9.709, 10.615], [8.079, 0.99, 13.125], [0.076, 7.246, 5.404], [7.095, 7.087, 13.28], [6.92, 10.474, 6.416], [5.541, 9.506, 12.88], [5.449, 0.636, 6.75], [6.545, 5.991, 6.689], [3.405, 4.411, 11.466], [3.738, 6.014, 6.412], [5.057, 3.62, 8.164], [6.785, 4.06, 10.16], [7.717, 6.801, 5.933], [5.443, 2.107, 6.07], [2.614, 6.814, 5.58], [1.752, 9.341, 6.046], [2.233, 7.262, 10.177], [5.653, 4.68, 9.227], [9.348, 0.839, 7.388], [1.266, 7.563, 7.772], [6.38, 8.26, 10.476], [9.539, 5.99, 7.377], [3.376, 6.123, 7.997], [4.325, 7.448, 11.892], [8.301, 3.924, 10.661], [9.103, 8.836, 6.518], [5.216, 8.745, 11.504], [0.66, 1.824, 9.457], [10.342, 3.314, 7.417], [8.565, 2.339, 10.907], [5.466, 3.032, 13.354], [9.23, 7.217, 6.333], [2.278, 8.884, 14.17], [7.985, 0.031, 14.396], [4.42, 4.962, 10.287], [9.227, 4.493, 9.495], [2.215, 2.465, 9.614], [4.172, 0.146, 9.375], [2.717, 7.16, 11.723], [4.929, 1.918, 14.384], [6.418, 4.126, 14.115], [8.704, 9.1, 14.046], [8.504, 7.879, 12.928], [7.96, 9.428, 8.613], [2.561, 10.493, 13.962], [7.22, 0.184, 10.745], [6.523, 4.466, 6.121], [3.907, 4.44, 5.984], [3.986, 0.092, 6.23], [7.672, 9.215, 10.236], [1.427, 7.761, 6.155], [8.323, 10.082, 7.186], [4.203, 3.779, 12.695], [9.523, 6.738, 13.404], [5.176, 6.732, 6.222], [1.083, 5.178, 8.808], [6.45, 5.825, 8.34], [5.37, 0.556, 8.369], [7.85, 2.078, 18.615], [5.898, 7.944, 17.996], [7.617, 4.21, 20.774], [0.828, 5.533, 16.962], [6.229, 9.899, 17.187], [9.391, 5.755, 18.823], [7.618, 7.991, 22.153], [0.623, 6.745, 20.572], [4.118, 4.216, 20.784], [5.868, 5.327, 21.057], [4.116, 7.994, 22.159], [9.988, 8.117, 17.866], [5.868, 0.083, 21.066], [0.618, 4.215, 20.783], [9.367, 1.445, 22.546], [8.15, 6.06, 16.457], [2.367, 1.45, 22.553], [4.117, 2.746, 22.177], [5.868, 1.447, 22.543], [9.499, 4.462, 17.02], [7.984, 7.205, 18.008], [2.463, 5.463, 18.973], [2.368, 9.142, 22.59], [2.368, 3.895, 22.596], [3.774, 8.47, 14.772], [7.318, 0.999, 17.169], [9.364, 3.891, 22.595], [0.62, 9.469, 20.773], [4.11, 1.497, 20.59], [5.823, 5.477, 18.889], [2.366, 6.7, 22.537], [9.672, 3.027, 18.492], [7.616, 1.493, 20.588], [7.595, 3.668, 17.232], [9.357, 4.034, 15.006], [5.758, 2.752, 18.798], [4.078, 5.513, 16.935], [5.68, 4.134, 17.381], [7.988, 8.864, 16.84], [4.106, 6.745, 20.573], [10.001, 9.363, 16.203], [0.62, 7.992, 22.158], [5.87, 9.138, 22.585], [2.368, 0.088, 21.071], [7.618, 9.465, 20.767], [1.014, 8.613, 15.155], [9.167, 0.624, 15.373], [4.116, 9.47, 20.773], [0.875, 6.852, 18.477], [0.618, 2.746, 22.178], [4.074, 1.485, 18.425], [9.369, 6.695, 22.525], [0.635, 1.502, 18.426], [9.368, 5.326, 21.057], [2.367, 5.332, 21.062], [4.218, 6.867, 18.422], [5.626, 0.137, 18.987], [5.871, 3.892, 22.596], [2.568, 5.626, 12.144], [2.428, 0.308, 18.956], [5.866, 6.698, 22.524], [0.619, 1.497, 20.591], [7.618, 2.744, 22.174], [0.815, 2.943, 16.576], [9.362, 0.541, 19.003], [9.366, 9.136, 22.583], [0.746, 0.131, 16.976], [8.137, 5.284, 13.868], [9.369, 0.082, 21.066], [2.537, 7.94, 18.121], [7.616, 6.739, 20.57], [2.408, 4.149, 17.323], [8.478, 4.608, 12.093], [4.055, 2.963, 16.908], [2.232, 3.44, 10.917], [5.264, 7.558, 13.788], [4.333, 0.108, 16.676], [2.477, 9.684, 17.349], [4.521, 10.493, 14.464], [0.1, 2.306, 14.623], [6.527, 10.248, 15.074]]}, "structure_after_r2SCAN": {"cell_angstrom": [10.5, 10.5, 28.0], "elements": "O O Si Si Si Si O Si O O O Si O O O O O O O O Si Si Si Si O O O O O O O Si O O O O O O Si O Si O O O Si Si Si Si O O Si Si Si O O O Si O O O O O O Si Si Si O O O O O O Hf O O O Hf O Hf O O Hf Hf O Hf O O O O Hf O Hf Hf O O O O O O O O O O O O O O O O Hf O O Hf Hf O Hf O O O O Hf Hf Hf O Hf Hf Hf Hf O O O O O O Hf O O O O Hf Hf O O Hf O O O Li O Li Sn Sn O", "tags": "010000111110011101010010010000100010011011011011111011111011000100110000112111222221222122211122112221212111111212222112121212211211222112112121111111111", "positions_angstrom": [[1.488, 1.186, 7.203], [3.482, 1.498, 9.922], [5.208, 3.607, 6.547], [2.001, 6.512, 8.768], [0.108, 1.765, 7.898], [2.524, 10.424, 6.977], [3.524, 2.562, 18.072], [7.914, 1.263, 11.478], [2.611, 3.466, 8.508], [2.082, 8.1, 12.708], [6.657, 2.036, 12.118], [10.142, 4.735, 8.198], [2.964, 9.984, 8.496], [8.807, 7.962, 10.929], [4.425, 9.825, 10.702], [9.038, 1.054, 12.655], [0.076, 7.246, 5.404], [7.603, 6.716, 13.211], [6.92, 10.474, 6.416], [5.82, 9.165, 12.798], [5.449, 0.636, 6.75], [6.545, 5.991, 6.689], [3.624, 4.341, 11.559], [3.738, 6.014, 6.412], [5.057, 3.62, 8.164], [6.745, 4.102, 10.23], [7.717, 6.801, 5.933], [5.443, 2.107, 6.07], [2.614, 6.814, 5.58], [1.752, 9.341, 6.046], [2.198, 7.126, 10.238], [5.653, 4.68, 9.227], [9.348, 0.839, 7.388], [1.266, 7.563, 7.772], [6.353, 8.134, 10.288], [9.539, 5.99, 7.377], [3.376, 6.123, 7.997], [4.385, 7.368, 11.74], [8.291, 3.753, 10.488], [9.103, 8.836, 6.518], [5.277, 8.648, 11.366], [0.706, 1.891, 9.47], [10.342, 3.314, 7.417], [8.478, 2.129, 10.18], [5.878, 2.858, 13.288], [9.23, 7.217, 6.333], [2.44, 8.781, 14.146], [8.91, -0.1, 13.797], [4.404, 4.958, 10.26], [9.185, 4.583, 9.467], [2.237, 2.52, 9.734], [4.172, 0.146, 9.375], [2.785, 7.034, 11.742], [4.991, 1.7, 13.986], [6.875, 3.744, 14.277], [9.245, 8.926, 13.264], [8.89, 7.51, 12.542], [7.96, 9.428, 8.613], [2.766, 10.419, 13.885], [7.495, -0.201, 10.963], [6.523, 4.466, 6.121], [3.907, 4.44, 5.984], [3.986, 0.092, 6.23], [7.762, 8.93, 10.138], [1.427, 7.761, 6.155], [8.323, 10.082, 7.186], [4.733, 3.796, 12.613], [10.004, 6.37, 12.86], [5.176, 6.732, 6.222], [1.083, 5.178, 8.808], [6.45, 5.825, 8.34], [5.37, 0.556, 8.369], [8.927, 1.59, 17.92], [6.8, 7.721, 17.454], [8.834, 3.856, 20.108], [1.887, 5.194, 16.332], [7.301, 9.494, 16.508], [10.447, 5.267, 18.132], [8.835, 7.637, 21.487], [1.84, 6.39, 19.906], [5.335, 3.862, 20.118], [7.085, 4.972, 20.391], [5.333, 7.64, 21.493], [10.759, 7.783, 17.801], [7.085, -0.272, 20.4], [1.835, 3.861, 20.117], [10.584, 1.091, 21.88], [8.892, 5.402, 15.909], [3.584, 1.096, 21.887], [5.334, 2.392, 21.511], [7.085, 1.093, 21.878], [10.605, 3.985, 16.444], [8.817, 6.618, 17.57], [3.582, 5.173, 18.295], [3.585, 8.788, 21.924], [3.585, 3.54, 21.93], [3.995, 8.424, 14.631], [8.92, 0.146, 16.627], [10.581, 3.536, 21.929], [1.838, 9.115, 20.108], [5.327, 1.143, 19.924], [7.169, 5.245, 18.109], [3.583, 6.346, 21.871], [10.756, 2.584, 17.919], [8.833, 1.138, 19.922], [8.805, 2.952, 16.4], [10.435, 3.609, 14.358], [7.016, 2.472, 18.037], [5.212, 5.27, 16.256], [6.959, 3.854, 16.492], [8.87, 8.166, 16.213], [5.323, 6.391, 19.907], [10.642, 9.406, 16.51], [1.837, 7.638, 21.492], [7.087, 8.784, 21.919], [3.585, -0.266, 20.405], [8.835, 9.111, 20.101], [1.3, 8.332, 15.186], [10.266, 0.326, 14.669], [5.333, 9.115, 20.108], [1.886, 6.58, 17.793], [1.835, 2.391, 21.512], [5.269, 1.271, 17.81], [10.586, 6.341, 21.859], [1.902, 1.281, 17.857], [10.585, 4.972, 20.391], [3.584, 4.978, 20.396], [5.245, 6.534, 17.799], [6.954, -0.058, 18.268], [7.088, 3.538, 21.93], [2.804, 5.527, 12.324], [3.645, 0.05, 18.338], [7.083, 6.344, 21.858], [1.836, 1.143, 19.925], [8.835, 2.389, 21.508], [1.928, 2.637, 15.941], [10.67, 0.011, 18.31], [10.584, 8.781, 21.917], [1.915, -0.005, 16.401], [8.885, 4.97, 13.71], [10.586, -0.272, 20.4], [3.564, 7.635, 17.536], [8.833, 6.385, 19.904], [3.593, 3.935, 16.64], [8.622, 4.019, 12.042], [5.247, 2.737, 16.318], [2.394, 3.316, 11.176], [5.665, 7.218, 13.562], [5.338, -0.192, 16.19], [3.562, 9.39, 16.841], [4.918, 10.282, 14.193], [1.19, 1.747, 14.203], [7.452, 10.309, 14.552]]}, "run_times": ["melt and quench of 2 cells with the learned potential PET-MAD, 64 runs (153 atoms): 2,410 to 6,810 s each on 4 vCPUs (AMD EPYC, Intel Xeon).", "r²SCAN relaxation, 128 runs (153 atoms): 100 to 807 s each on 16 vCPUs (AMD EPYC, Intel Xeon).", "HSE06 single point, 4 runs (153 atoms): 536 to 932 s each on 16 vCPUs (AMD EPYC, Intel Xeon)."]}